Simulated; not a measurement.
{"formula": "Cu2V2O7", "space_group": "C2/c", "property": "magnetic ground state among collinear orders", "method": {"name": "r²SCAN", "program": "dft", "known_error": "On insulators without a U in our tests, it told rightly whether a magnet has a net moment or is an antiferromagnet in 124 of 135, missed measured ordered moments by 0.4 μB on average, and gave an order to 9 of 22 that really have none. Its competing phases and elements may have used one too. Put on one zero, their energies agreed within 0.13 meV per atom in nine of ten, but about one magnetic run in fifty ended in another state."}, "notes": ["The moments are spins alone, and a site's is that within a sphere whose radius is about 0.4 of its atom's shortest bond.", "A label such as O2 counts that element's sites, in the structure's order."], "caution": "Some of these results are doubtful; see the notes after them.", "structure": {"cell": {"a": 7.75, "b": 7.951, "c": 10.087, "beta": 109.86}, "sites": [["Cu", "8f", 0.1889, 0.0714, 0.4856], ["V", "8f", 0.2211, 0.2797, 0.7861], ["O", "4e", 0, 0.6307, 0.25], ["O", "8f", 0.1237, 0.0903, 0.1023], ["O", "8f", 0.2741, 0.405, 0.1371], ["O", "8f", 0.2394, 0.2512, 0.3731]], "relaxed_in": "r²SCAN", "starting_structure": "a calculated one from the Materials Project"}, "values": {"magnetic_order": "antiferromagnetic", "kind_of_order_is_decided_in_this_method": true, "net_moment_μB_per_formula_unit": 0.0, "site_moments_μB": {"Cu": [0.66, -0.66], "O2": [0.04, -0.04], "O3": [0.04, -0.04]}, "list_of_orders": [{"order": "the ground state's order (spins opposed in all of the Cu–Cu pairs at 2.95 Å, all at 3.25 Å and none at 4.68 Å)", "energy_meV_per_magnetic_atom": -15.8}, {"order": "spins opposed in all of the Cu–Cu pairs at 2.95 Å, none at 3.25 Å and all at 4.68 Å", "energy_meV_per_magnetic_atom": -14.8}, {"order": "spins opposed in all of the Cu–Cu pairs at 2.95 Å, all at 3.25 Å and all at 4.68 Å", "energy_meV_per_magnetic_atom": -7.5}, {"order": "spins opposed in all of the Cu–Cu pairs at 2.95 Å, none at 3.25 Å and none at 4.68 Å", "energy_meV_per_magnetic_atom": -7.4}, {"order": "parallel spins", "energy_meV_per_magnetic_atom": 0}]}, "measured": ["The measured magnetic order of its Cu atoms is antiferromagnetic (quoted by Turnbull et al., Inorganic Chemistry, 2022).", "A real order can be non-collinear, or repeat over a longer distance than any of the few arrangements that are calculated."], "ground_state": {"method": "r²SCAN", "program": "dft", "energy_above_hull_meV_per_atom": 0}, "notes_on_the_results": {"notes": ["By their coarse meshes of k-points, the list's energies can be several meV off.", "The crystal's relaxation moved far from the starting structure.", "Spins are opposed in all of the Cu–Cu pairs at 2.98 Å and in all at 3.25 Å. The spins form alternating (1 1 −1) layers, 1.9 to 3.4 Å apart.", "This is the lowest state found from ten collinear starts. The list's distances and energies, per Cu, are from rougher runs with fewer k-points, on the structure relaxed from parallel spins. With the two compared states relaxed and with the full k-points, this state lies 17.5 meV per Cu below parallel spins. The list leaves out further states, from −7.3 up.", "Without a U, the gap in r²SCAN of a compound with moments on an open d shell can be several times too narrow."]}}